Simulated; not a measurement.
{"formula": "Mg(HSO4)2", "space_group": "P2_1/c", "property": "infrared spectrum", "method": {"name": "r²SCAN, from the harmonic vibrations at Γ and the Born charges", "program": "dft", "known_error": "In our tests of r²SCAN on 200 measured infrared and Raman lines of 41 crystals, half of the frequencies were within 1.6% and nine in ten within 7%, soft ones worst, but no intensity was compared with a measurement."}, "notes": ["By symmetry, the optical modes are 18Ag + 18Bg, seen in Raman spectra alone; and 20Au + 19Bu, seen in infrared spectra alone.", "Only a few kinds of bond are examined in naming a mode's motion, so it may also stretch others.", "The lines are at their harmonic, transverse frequencies. Stability away from Γ wasn't calculated. Intensities are areas, averaged over directions and for a mole of the formula as it's written. A relative one has the largest as 100, and is null where symmetry forbids the line. Brackets give the direction of the field that is absorbed. Only the main shares of the kinetic energy are given.", "Harmonic stretches of bonds to H lie several per cent above the real ones.", "The remaining notes are on the crystal's structure and ground state.", "The gap in r²SCAN is typically 20 to 30% too narrow, by our tests."], "values": {"infrared_active_lines": 39, "strongest_line_cm-1": 3283, "its_intensity_km_per_mol": 2753, "total_intensity_km_per_mol": 10097, "highest_polar_longitudinal_frequency_cm-1": 3358, "lines": [{"frequency_cm-1": 62, "symmetry": "Ag", "relative_intensity": null, "raman_active": true, "kinetic_energy": "O 69%, S 31%", "motion": "shifts HSO₄ groups"}, {"frequency_cm-1": 65, "symmetry": "Au (∥ b)", "relative_intensity": 0, "raman_active": false, "kinetic_energy": "O 76%, S 17%"}, {"frequency_cm-1": 89, "symmetry": "Ag", "relative_intensity": null, "raman_active": true, "kinetic_energy": "O 80%, S 20%", "motion": "shifts HSO₄ groups"}, {"frequency_cm-1": 90, "symmetry": "Bg", "relative_intensity": null, "raman_active": true, "kinetic_energy": "O 89%", "motion": "turns HSO₄ groups"}, {"frequency_cm-1": 115, "symmetry": "Bu (⊥ b)", "relative_intensity": 0, "raman_active": false, "kinetic_energy": "O 97%", "motion": "turns HSO₄ groups"}, {"frequency_cm-1": 119, "symmetry": "Au (∥ b)", "relative_intensity": 0, "raman_active": false, "kinetic_energy": "O 87%", "motion": "turns HSO₄ groups"}, {"frequency_cm-1": 125, "symmetry": "Bg", "relative_intensity": null, "raman_active": true, "kinetic_energy": "O 83%, S 17%"}, {"frequency_cm-1": 138, "symmetry": "Bg", "relative_intensity": null, "raman_active": true, "kinetic_energy": "O 74%, S 24%", "motion": "shifts HSO₄ groups"}, {"frequency_cm-1": 140, "symmetry": "Au (∥ b)", "relative_intensity": 0, "raman_active": false, "kinetic_energy": "O 64%, S 28%", "motion": "shifts HSO₄ groups"}, {"frequency_cm-1": 155, "symmetry": "Ag", "relative_intensity": null, "raman_active": true, "kinetic_energy": "O 75%, S 21%", "motion": "shifts HSO₄ groups"}, {"frequency_cm-1": 160, "symmetry": "Au (∥ b)", "relative_intensity": 0, "raman_active": false, "kinetic_energy": "O 78%, Mg 15%", "motion": "turns HSO₄ groups"}, {"frequency_cm-1": 164, "symmetry": "Bu (⊥ b)", "relative_intensity": 1, "raman_active": false, "kinetic_energy": "O 88%", "motion": "turns HSO₄ groups"}, {"frequency_cm-1": 165, "symmetry": "Bg", "relative_intensity": null, "raman_active": true, "kinetic_energy": "O 87%", "motion": "turns HSO₄ groups"}, {"frequency_cm-1": 166, "symmetry": "Ag", "relative_intensity": null, "raman_active": true, "kinetic_energy": "O 93%", "motion": "turns HSO₄ groups"}, {"frequency_cm-1": 169, "symmetry": "Bu (⊥ b)", "relative_intensity": 0, "raman_active": false, "kinetic_energy": "O 64%, S 24%", "motion": "shifts HSO₄ groups"}, {"frequency_cm-1": 190, "symmetry": "Au (∥ b)", "relative_intensity": 1, "raman_active": false, "kinetic_energy": "O 80%", "motion": "turns HSO₄ groups"}, {"frequency_cm-1": 193, "symmetry": "Ag", "relative_intensity": null, "raman_active": true, "kinetic_energy": "O 93%", "motion": "turns HSO₄ groups"}, {"frequency_cm-1": 213, "symmetry": "Bu (⊥ b)", "relative_intensity": 0, "raman_active": false, "kinetic_energy": "O 79%, Mg 17%", "motion": "turns HSO₄ groups"}, {"frequency_cm-1": 217, "symmetry": "Bg", "relative_intensity": null, "raman_active": true, "kinetic_energy": "O 78%, S 18%", "motion": "shifts HSO₄ groups"}, {"frequency_cm-1": 217, "symmetry": "Ag", "relative_intensity": null, "raman_active": true, "kinetic_energy": "O 86%", "motion": "turns HSO₄ groups"}, {"frequency_cm-1": 266, "symmetry": "Bg", "relative_intensity": null, "raman_active": true, "kinetic_energy": "O 80%, S 19%", "motion": "turns HSO₄ groups"}, {"frequency_cm-1": 290, "symmetry": "Au (∥ b)", "relative_intensity": 3, "raman_active": false, "kinetic_energy": "Mg 79%, O 19%", "motion": "stretches Mg–O"}, {"frequency_cm-1": 297, "symmetry": "Bu (⊥ b)", "relative_intensity": 5, "raman_active": false, "kinetic_energy": "Mg 74%, O 23%", "motion": "stretches Mg–O"}, {"frequency_cm-1": 316, "symmetry": "Au (∥ b)", "relative_intensity": 4, "raman_active": false, "kinetic_energy": "Mg 66%, O 32%", "motion": "stretches Mg–O"}, {"frequency_cm-1": 316, "symmetry": "Bu (⊥ b)", "relative_intensity": 10, "raman_active": false, "kinetic_energy": "Mg 81%, O 18%", "motion": "stretches Mg–O"}, {"frequency_cm-1": 348, "symmetry": "Au (∥ b)", "relative_intensity": 2, "raman_active": false, "kinetic_energy": "Mg 68%, O 26%", "motion": "stretches Mg–O"}, {"frequency_cm-1": 368, "symmetry": "Bu (⊥ b)", "relative_intensity": 9, "raman_active": false, "kinetic_energy": "Mg 69%, O 23%", "motion": "stretches Mg–O"}, {"frequency_cm-1": 394, "symmetry": "Ag", "relative_intensity": null, "raman_active": true, "kinetic_energy": "O 81%, H 17%", "motion": "bends HSO₄ groups"}, {"frequency_cm-1": 413, "symmetry": "Bg", "relative_intensity": null, "raman_active": true, "kinetic_energy": "O 83%", "motion": "bends HSO₄ groups"}, {"frequency_cm-1": 414, "symmetry": "Au (∥ b)", "relative_intensity": 0, "raman_active": false, "kinetic_energy": "O 77%", "motion": "bends HSO₄ groups"}, {"frequency_cm-1": 422, "symmetry": "Bu (⊥ b)", "relative_intensity": 0, "raman_active": false, "kinetic_energy": "O 84%", "motion": "bends HSO₄ groups"}, {"frequency_cm-1": 430, "symmetry": "Bg", "relative_intensity": null, "raman_active": true, "kinetic_energy": "O 98%", "motion": "bends HSO₄ groups"}, {"frequency_cm-1": 433, "symmetry": "Au (∥ b)", "relative_intensity": 2, "raman_active": false, "kinetic_energy": "O 86%", "motion": "bends HSO₄ groups"}, {"frequency_cm-1": 435, "symmetry": "Bu (⊥ b)", "relative_intensity": 0, "raman_active": false, "kinetic_energy": "O 97%", "motion": "bends HSO₄ groups"}, {"frequency_cm-1": 445, "symmetry": "Ag", "relative_intensity": null, "raman_active": true, "kinetic_energy": "O 96%", "motion": "bends HSO₄ groups"}, {"frequency_cm-1": 558, "symmetry": "Au (∥ b)", "relative_intensity": 1, "raman_active": false, "kinetic_energy": "O 53%, H 34%", "motion": "bends HSO₄ groups"}, {"frequency_cm-1": 562, "symmetry": "Ag", "relative_intensity": null, "raman_active": true, "kinetic_energy": "O 70%, S 18%", "motion": "bends HSO₄ groups"}, {"frequency_cm-1": 566, "symmetry": "Bu (⊥ b)", "relative_intensity": 0, "raman_active": false, "kinetic_energy": "O 65%, S 28%", "motion": "bends HSO₄ groups"}, {"frequency_cm-1": 572, "symmetry": "Bu (⊥ b)", "relative_intensity": 10, "raman_active": false, "kinetic_energy": "O 64%, H 20%", "motion": "bends HSO₄ groups"}, {"frequency_cm-1": 573, "symmetry": "Bg", "relative_intensity": null, "raman_active": true, "kinetic_energy": "O 72%, S 20%", "motion": "bends HSO₄ groups"}, {"frequency_cm-1": 573, "symmetry": "Ag", "relative_intensity": null, "raman_active": true, "kinetic_energy": "O 73%, S 18%", "motion": "bends HSO₄ groups"}, {"frequency_cm-1": 580, "symmetry": "Au (∥ b)", "relative_intensity": 2, "raman_active": false, "kinetic_energy": "O 67%, S 19%", "motion": "bends HSO₄ groups"}, {"frequency_cm-1": 582, "symmetry": "Bg", "relative_intensity": null, "raman_active": true, "kinetic_energy": "O 77%, S 22%", "motion": "bends HSO₄ groups"}, {"frequency_cm-1": 599, "symmetry": "Bg", "relative_intensity": null, "raman_active": true, "kinetic_energy": "O 55%, H 35%", "motion": "bends HSO₄ groups"}, {"frequency_cm-1": 600, "symmetry": "Bu (⊥ b)", "relative_intensity": 3, "raman_active": false, "kinetic_energy": "H 48%, O 37%", "motion": "bends HSO₄ groups"}, {"frequency_cm-1": 610, "symmetry": "Au (∥ b)", "relative_intensity": 1, "raman_active": false, "kinetic_energy": "O 54%, H 31%", "motion": "bends HSO₄ groups"}, {"frequency_cm-1": 611, "symmetry": "Ag", "relative_intensity": null, "raman_active": true, "kinetic_energy": "O 75%, S 24%", "motion": "bends HSO₄ groups"}, {"frequency_cm-1": 624, "symmetry": "Ag", "relative_intensity": null, "raman_active": true, "kinetic_energy": "H 64%, O 27%", "motion": "bends HSO₄ groups"}, {"frequency_cm-1": 634, "symmetry": "Au (∥ b)", "relative_intensity": 2, "raman_active": false, "kinetic_energy": "O 63%, S 18%", "motion": "bends HSO₄ groups"}, {"frequency_cm-1": 638, "symmetry": "Bu (⊥ b)", "relative_intensity": 6, "raman_active": false, "kinetic_energy": "O 60%, H 21%, S 16%", "motion": "bends HSO₄ groups"}, {"frequency_cm-1": 649, "symmetry": "Bg", "relative_intensity": null, "raman_active": true, "kinetic_energy": "H 46%, O 45%", "motion": "bends HSO₄ groups"}, {"frequency_cm-1": 887, "symmetry": "Bu (⊥ b)", "relative_intensity": 17, "raman_active": false, "kinetic_energy": "O 68%, S 31%", "motion": "stretches S–O"}, {"frequency_cm-1": 893, "symmetry": "Ag", "relative_intensity": null, "raman_active": true, "kinetic_energy": "O 69%, S 30%", "motion": "stretches S–O"}, {"frequency_cm-1": 893, "symmetry": "Au (∥ b)", "relative_intensity": 11, "raman_active": false, "kinetic_energy": "O 67%, S 32%", "motion": "stretches S–O"}, {"frequency_cm-1": 919, "symmetry": "Bg", "relative_intensity": null, "raman_active": true, "kinetic_energy": "O 73%, S 27%", "motion": "stretches S–O"}, {"frequency_cm-1": 1081, "symmetry": "Au (∥ b)", "relative_intensity": 18, "raman_active": false, "kinetic_energy": "O 85%", "motion": "stretches S–O symmetrically"}, {"frequency_cm-1": 1089, "symmetry": "Ag", "relative_intensity": null, "raman_active": true, "kinetic_energy": "O 83%, S 16%", "motion": "stretches S–O symmetrically"}, {"frequency_cm-1": 1092, "symmetry": "Bu (⊥ b)", "relative_intensity": 10, "raman_active": false, "kinetic_energy": "O 84%", "motion": "stretches S–O symmetrically"}, {"frequency_cm-1": 1117, "symmetry": "Bg", "relative_intensity": null, "raman_active": true, "kinetic_energy": "O 77%, S 23%", "motion": "stretches S–O symmetrically"}, {"frequency_cm-1": 1152, "symmetry": "Bu (⊥ b)", "relative_intensity": 9, "raman_active": false, "kinetic_energy": "O 51%, H 25%, S 24%", "motion": "stretches S–O antisymmetrically"}, {"frequency_cm-1": 1190, "symmetry": "Ag", "relative_intensity": null, "raman_active": true, "kinetic_energy": "O 57%, S 38%", "motion": "stretches S–O antisymmetrically"}, {"frequency_cm-1": 1196, "symmetry": "Bg", "relative_intensity": null, "raman_active": true, "kinetic_energy": "O 45%, H 31%, S 24%", "motion": "stretches S–O antisymmetrically"}, {"frequency_cm-1": 1215, "symmetry": "Au (∥ b)", "relative_intensity": 35, "raman_active": false, "kinetic_energy": "O 56%, S 43%", "motion": "stretches S–O antisymmetrically"}, {"frequency_cm-1": 1221, "symmetry": "Ag", "relative_intensity": null, "raman_active": true, "kinetic_energy": "O 57%, S 41%", "motion": "stretches S–O antisymmetrically"}, {"frequency_cm-1": 1244, "symmetry": "Bu (⊥ b)", "relative_intensity": 50, "raman_active": false, "kinetic_energy": "O 57%, S 43%", "motion": "stretches S–O antisymmetrically"}, {"frequency_cm-1": 1248, "symmetry": "Au (∥ b)", "relative_intensity": 3, "raman_active": false, "kinetic_energy": "O 39%, H 35%, S 26%", "motion": "stretches S–O antisymmetrically"}, {"frequency_cm-1": 1251, "symmetry": "Bg", "relative_intensity": null, "raman_active": true, "kinetic_energy": "O 51%, S 37%", "motion": "stretches S–O antisymmetrically"}, {"frequency_cm-1": 1260, "symmetry": "Au (∥ b)", "relative_intensity": 0, "raman_active": false, "kinetic_energy": "H 53%, O 27%, S 20%", "motion": "bends HSO₄ groups"}, {"frequency_cm-1": 1288, "symmetry": "Ag", "relative_intensity": null, "raman_active": true, "kinetic_energy": "H 83%", "motion": "bends HSO₄ groups"}, {"frequency_cm-1": 1322, "symmetry": "Bu (⊥ b)", "relative_intensity": 24, "raman_active": false, "kinetic_energy": "H 62%, S 20%, O 18%", "motion": "bends HSO₄ groups"}, {"frequency_cm-1": 1372, "symmetry": "Bg", "relative_intensity": null, "raman_active": true, "kinetic_energy": "H 47%, S 26%, O 26%"}, {"frequency_cm-1": 3279, "symmetry": "Ag", "relative_intensity": null, "raman_active": true, "kinetic_energy": "H 94%", "motion": "stretches O–H"}, {"frequency_cm-1": 3283, "symmetry": "Au (∥ b)", "relative_intensity": 100, "raman_active": false, "kinetic_energy": "H 94%", "motion": "stretches O–H"}, {"frequency_cm-1": 3317, "symmetry": "Bg", "relative_intensity": null, "raman_active": true, "kinetic_energy": "H 94%", "motion": "stretches O–H"}, {"frequency_cm-1": 3342, "symmetry": "Bu (⊥ b)", "relative_intensity": 24, "raman_active": false, "kinetic_energy": "H 94%", "motion": "stretches O–H"}]}, "structure": {"cell": {"a": 4.936, "b": 8.269, "c": 8.075, "beta": 117.33}, "sites": [["Mg", "2a", 0, 0, 0], ["H", "4e", 0.4295, -0.0213, 0.6432], ["S", "4e", 0.3333, 0.1758, 0.772], ["O", "4e", 0.0848, 0.1182, 0.8048], ["O", "4e", 0.2914, 0.1551, 0.2111], ["O", "4e", 0.3217, 0.0831, 0.6004], ["O", "4e", 0.3679, 0.6502, 0.5701]], "relaxed_in": "r²SCAN", "starting_structure": "a measured one from the Crystallography Open Database"}, "ground_state": {"method": "r²SCAN", "program": "dft", "energy_above_hull_meV_per_atom": 0, "magnetic_order": "none"}, "notes_on_the_results": {"notes": ["The Born charges, as means over directions and each element's atoms, are 2.35 for Mg, 0.68 for H, 3.49 for S and −1.34 for O. A line's dipole needn't follow from the mean Born charges, since their principal values run from 0.34 to 1.32 for H and from −2.51 to −0.67 for O."]}, "run_times": {"this_property": ["r²SCAN DFPT Γ-point phonons, permittivity and Born charges with their ground state (26 atoms, 36 k-points, further k-points of its own for the field's response): 46 s on 16 vCPUs (AMD EPYC)."]}}